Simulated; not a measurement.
{"formula": "Sc3NiGa3Sn2", "space_group": "P-62m", "property": "relaxed structure and formation energy", "method": {"name": "r²SCAN", "program": "dft", "known_error": "On alloys and other crystals with few anions or none in our tests, it missed measured formation enthalpies by 0.05 eV per atom and volumes by 1.5% on average. Its competing phases and elements may have used any of our builds. Put on one zero, their energies agreed within 0.13 meV per atom in nine of ten, but about one magnetic run in fifty ended in another state."}, "notes": ["A learned potential took the relaxation's first steps, and DFT finished it. No distortion of lower symmetry was looked for, except any that an order of spins or orbitals brings, so the crystal may be unstable against one.", "The values with spin–orbit coupling rest on a further run, with no atom moved. All the others leave it out.", "The hull is built from a list of measured and predicted phases of these elements, in the same method. Most of those were relaxed by a learned potential and then loosely by DFT, which in a few left the potential's cell as it was.", "In our tests the cohesive energies of 22 transition metals missed by 0.4 eV per atom on average, and a compound carries its elements' errors in proportion.", "The states at the Fermi level are averaged over about 0.1 eV.", "Our list of phases has no other structure of this formula, so none was compared.", "r²SCAN puts grey tin, the reference for Sn, about 0.1 eV per atom too far below white tin, the metal (against the real difference in Mehl et al., arXiv:2010.07168). So a metal's formation energy can be about 0.1 eV too high for each Sn atom, as our fit to measured intermetallics also finds, with a wide scatter. That changes its energy above the hull only where elemental Sn is a competing phase."], "values": {"formation_energy_eV_per_atom": -0.572, "energy_above_hull_meV_per_atom": 79, "cohesive_energy_eV_per_atom": 4.1, "band_gap_eV": 0.0, "states_at_fermi_level_per_eV_per_atom": 0.59, "unenhanced_sommerfeld_coefficient_mJ_per_K2_per_mol_of_atoms": 1.38, "density_g_per_cm3": 6.18, "volume_Å3_per_atom": 19.1, "magnetic_order": "none", "formation_energy_with_spin_orbit_eV_per_atom": -0.573, "band_gap_with_spin_orbit_eV": 0.0, "states_at_fermi_level_with_spin_orbit_per_eV_per_atom": 0.59, "dimensions_of_bonding": 3, "is_polar": false, "nearest_neighbours_Å": {"Ni–Ga": 2.55, "Sc–Ni": 2.61, "Ga–Sn": 2.81}, "neighbours": {"Sc": "1 Ni at 2.61 Å, 4 Sn at 3.00 Å and 4 Ga at 3.04 Å", "Ni": "6 Ga at 2.55 Å and 3 Sc at 2.61 Å", "Ga": "2 Ni at 2.55 Å, 2 Ga at 2.71 Å, 2 Sn at 2.81 Å and 4 Sc at 3.04 Å", "Sn": "3 Ga at 2.81 Å and 6 Sc at 3.00 Å"}, "shortest_distances_of_other_pairs_Å": {"Sc–Sc": 3.84}, "lowest_mixture_of_other_formulas": [{"formula": "Sc3NiGa5", "space_group": "P-62m", "share_of_atoms": 0.333, "formation_energy_eV_per_atom": -0.721, "structure_is_by_analogy": true}, {"formula": "ScNiGa2", "space_group": "Cmcm", "share_of_atoms": 0.296, "formation_energy_eV_per_atom": -0.686, "structure_is_from": "the Materials Project"}, {"formula": "ScSn2", "space_group": "I4_1/amd", "share_of_atoms": 0.222, "formation_energy_eV_per_atom": -0.473, "structure_is_from": "the Materials Project"}, {"formula": "ScSn", "space_group": "I4_1/amd", "share_of_atoms": 0.148, "formation_energy_eV_per_atom": -0.695, "structure_is_by_analogy": true}], "energy_above_that_mixture_meV_per_atom": 79}, "structure": {"cell": {"a": 7.015, "c": 4.033}, "sites": [["Sc", "3f", 0.3718, 0, 0], ["Ni", "1a", 0, 0, 0], ["Ga", "3g", 0.7772, 0, 0.5], ["Sn", "2d", "1/3", "2/3", 0.5]], "relaxed_in": "r²SCAN", "before_relaxation": {"source": "a calculated one from the Alexandria database", "space_group": "P-62m", "cell": {"a": 7.073, "c": 4.055}, "sites": [["Sc", "3f", 0.3742, 0, 0], ["Ni", "1a", 0, 0, 0], ["Ga", "3g", 0.7756, 0, 0.5], ["Sn", "2d", "1/3", "2/3", 0.5]]}}, "notes_on_the_results": {"notes": ["The formation energy is relative to hcp Sc (ferromagnetic in r²SCAN, unlike the real metal; the moments lower that metal by about 40 meV per Sc atom), ferromagnetic fcc Ni, α-Ga and grey Sn.", "No lower state came from starting with parallel or opposed spins. The first, coarse run had moments, which died in the relaxation."]}, "run_times": {"relaxation_and_ground_state": ["The learned potential PET-OMat, first guess at the structure, which DFT may not use (9 atoms): 9 s on 4 vCPUs (AMD EPYC).", "r²SCAN single point, 10 runs: from 5 s (9 atoms, 225 k-points, light settings) to 63 s (18 atoms, 5×5×5 k-mesh, spin-polarised, light settings) on 4 vCPUs, summing to 3.9 min.", "r²SCAN single point, 2 runs (18 atoms, spin-polarised, light settings): 46 s (180 k-points) and 59 s (162 k-points) on 16 vCPUs (Intel Xeon).", "r²SCAN relaxation, 2 runs (9 atoms, 243 k-points, spin-polarised, 5 steps): 19 to 23 s each on 16 vCPUs (Intel Xeon).", "r²SCAN single point with band energies (9 atoms, 360 k-points, bands at 134 k-points): 15 s on 16 vCPUs (Intel Xeon).", "r²SCAN single point with density of states (9 atoms, 112 k-points, 896-point k-mesh for the density of states): 19 s on 4 vCPUs (Intel Xeon).", "r²SCAN+SOC single point with density of states (9 atoms, 112 k-points, 896-point k-mesh for the density of states): 28 s on 16 vCPUs (Intel Xeon).", "Together these used 68 vCPU-minutes."]}}